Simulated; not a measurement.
{"conductor": "Ir (fcc)", "boundary": "Σ5 (310)[001] symmetric tilt boundary", "disorientation_deg": 36.9, "guest": "Ag", "series": ["The resistance that guests add to the Σ5 (310)[001] symmetric tilt boundary of Ir (fcc)", "The resistance that Ag adds to conductors' grain boundaries"], "method": "Landauer transmission at zero bias between two semi-infinite perfect crystals, from plane-wave PAW DFT in our DFT code, in r²SCAN, PBEsol, LAK (the meta-GGA of Lebeda, Aschebrock and Kümmel) and PBEsol+SOC (with spin–orbit coupling), all on one structure. The junction's potential comes from a slab of 82 atoms, with about 15 Å or more of each crystal, k-points that span 38 Å or more, a Gaussian smearing of 0.1 eV and no search for lower electronic states. Each crystal's potential comes from a bulk run of its own. The plane waves fade out smoothly around 570 eV in r²SCAN, 330 eV in PBEsol, 570 eV in LAK and 330 eV in PBEsol+SOC. The conductance per area, G, is averaged over the electrons' energies at 300 K, with the atoms at rest, and is summed over 802 inequivalent k-points in r²SCAN, which the program refined. With G₁ and G₂ the perfect crystals' ballistic conductances, the specific resistance is 1/G − (1/G₁ + 1/G₂)/2, a formula that takes the arriving electrons' directions to be randomised. 1 fΩ m² is 10⁻¹⁵ Ω m². Those sizes and methods are of the cell with 4.28 guests per nm². The clean boundary has the same cutoffs, in its own repeat.", "structure_found_by": "The clean boundary is flat, ordered and at 0 K. 1,660 trials on interatomic potentials, ranked by the learned potential PET-MAD, proposed its forms. r²SCAN relaxed the best in a periodic bicrystal, whose boundaries are about 14 Å apart, and this is the lowest that ended soundly, or the simplest that ties with it. It was then set between two perfect crystals at r²SCAN's lattice, which were held at the offset of that bicrystal's grains, and r²SCAN relaxed the 20 Å between them again, in a slab with about 7 Å or more of each. At 1.07 guests per nm², a learned potential proposed the guest's sites, r²SCAN relaxed 6 of them, and the lowest sound one was taken. Each denser cell starts from that site in a smaller repeat, with no new search, so it needn't be the lowest form at its coverage, and whether it would form wasn't calculated. Every cell was relaxed as a bicrystal with guests at one of its two boundaries, whose grains could part and slide, and then between perfect crystals as the clean one was. The guests are an ordered array, and not a random one. The dilute guest had no moment over 0.1 μB, so no cell has spin.", "tests": "On 15 ordered grain boundaries in 11 conductors, 25 Å of each crystal in the slab changed the resistance by at most 0.5%. Relaxing a region about 10 Å thicker around each of those boundaries changed its resistance by at most 2%. As a second code, SIESTA with TBtrans repeated 200 of our smaller ordered boundaries in PBEsol, on the same structures and by the same formula. Of those, 95 had a guest, and 183 were drawn at random. It gave no result on 2 more. Our DFT code's whole resistance differed from SIESTA's by a median 1.3%, and by at most 20%. In seven null tests, in which the guest was the host's own atom in a shaken supercell, the resistance came within 1.5% of the clean boundary's, and our margin for a real change is twice that. Without the refined run, what the guests add in the main method moved by a median 0.2% of the clean boundary's resistance, and by at most 3%, in 51 cells of 19 cases. A null test at copper's coherent twin was then 3.6% off, so without that run the margin is 7% at a boundary that reflects under a tenth.", "lab_check": "We found no usable measurement of what a known amount of an impurity adds to a boundary's resistance. On elemental metals' clean boundaries this method missed its lab check, as in earlier studies, since real polycrystals resisted up to several times as much.", "the_dilute_site": {"about": "In r²SCAN, PBEsol and RPBE, on r²SCAN's structures, scaled to each method's lattice, at a fixed length and at 0 K. A negative energy favours the boundary over the guest's lowest site in the bulk. In 20 tests, twice the area moved such an energy by about 0.04 eV on average (3 to 6% of the mean size), and by 0.2 eV at most. The lab check above isn't of these energies.", "sort": "in place of Ir", "distance_from_the_boundary's_plane_A": 0.83, "segregation_energy_eV": {"r²SCAN": -1.04, "PBEsol": -0.98, "RPBE": -1.01}}, "by_coverage": [{"guests_per_nm2": 1.07, "guests'_spacing_along_their_rows_and_between_those_A": [9.8, 9.5], "doubts": ["Some of these results are doubtful; see the notes after them."], "results": {"r²SCAN": {"specific_resistance_fOhm_m2": 0.785, "conductance_per_fOhm_m2": 0.7846, "perfect_crystal's_ballistic_conductance_per_fOhm_m2": 2.04, "percent_of_channels_reflected": 61.6, "program's_estimate_of_the_k_sum's_error_in_the_conductance_percent": 0.8}, "PBEsol": {"specific_resistance_fOhm_m2": 0.777, "conductance_per_fOhm_m2": 0.7921, "perfect_crystal's_ballistic_conductance_per_fOhm_m2": 2.06, "percent_of_channels_reflected": 61.5, "program's_estimate_of_the_k_sum's_error_in_the_conductance_percent": 0.9}, "LAK": {"specific_resistance_fOhm_m2": 0.82, "conductance_per_fOhm_m2": 0.7596, "perfect_crystal's_ballistic_conductance_per_fOhm_m2": 2.01, "percent_of_channels_reflected": 62.3, "program's_estimate_of_the_k_sum's_error_in_the_conductance_percent": 0.7}, "PBEsol+SOC": {"specific_resistance_fOhm_m2": 0.809, "conductance_per_fOhm_m2": 0.757, "perfect_crystal's_ballistic_conductance_per_fOhm_m2": 1.95, "percent_of_channels_reflected": 61.2, "program's_estimate_of_the_k_sum's_error_in_the_conductance_percent": 0.8}}, "clean_boundary's_specific_resistance_fOhm_m2": {"r²SCAN": 0.789, "PBEsol": 0.784, "LAK": 0.82, "PBEsol+SOC": 0.826}, "added_resistance_fOhm_m2": {"r²SCAN": -0.004, "PBEsol": -0.007, "LAK": 0.0, "PBEsol+SOC": -0.017}, "added_as_percent_of_the_clean": {"r²SCAN": 0, "PBEsol": -1, "LAK": 0, "PBEsol+SOC": -2}, "agreement": "The change is within our margin of 3% in every method.", "in_r²SCAN": {"guest's_neighbours_within_1.25_times_its_shortest_bonds_A": {"Ir": [2.77, 2.77, 2.79, 2.79, 2.87, 2.87, 2.95, 2.95, 2.96, 3.03, 3.16, 3.35, 3.35, 3.42]}, "widening_over_the_clean_boundary_A": 0.01, "grains'_slide_from_the_start_A": 0.17, "largest_change_in_a_distance_under_3.5_A_from_the_start_A": 0.12, "guest's_Bader_charge_e": 0.27}, "notes_on_the_results": {"doubts": ["In r²SCAN and PBEsol and LAK and PBEsol+SOC this cell or the clean one lacks the second, refined self-consistent run, so their difference is less sure.", "In the transmission's longer slab r²SCAN leaves a force of 0.11 eV/Å on a relaxed atom."]}}, {"guests_per_nm2": 4.28, "guests'_spacing_along_their_rows_and_between_those_A": [3.8, 6.1], "doubts": ["Some of these results are doubtful; see the notes after them."], "results": {"r²SCAN": {"specific_resistance_fOhm_m2": 0.813, "conductance_per_fOhm_m2": 0.7678, "perfect_crystal's_ballistic_conductance_per_fOhm_m2": 2.04, "percent_of_channels_reflected": 62.4, "program's_estimate_of_the_k_sum's_error_in_the_conductance_percent": 0.8}, "PBEsol": {"specific_resistance_fOhm_m2": 0.802, "conductance_per_fOhm_m2": 0.776, "perfect_crystal's_ballistic_conductance_per_fOhm_m2": 2.06, "percent_of_channels_reflected": 62.3, "program's_estimate_of_the_k_sum's_error_in_the_conductance_percent": 0.8}, "LAK": {"specific_resistance_fOhm_m2": 0.844, "conductance_per_fOhm_m2": 0.7462, "perfect_crystal's_ballistic_conductance_per_fOhm_m2": 2.01, "percent_of_channels_reflected": 63.0, "program's_estimate_of_the_k_sum's_error_in_the_conductance_percent": 0.8}, "PBEsol+SOC": {"specific_resistance_fOhm_m2": 0.82, "conductance_per_fOhm_m2": 0.7502, "perfect_crystal's_ballistic_conductance_per_fOhm_m2": 1.95, "percent_of_channels_reflected": 61.5, "program's_estimate_of_the_k_sum's_error_in_the_conductance_percent": 0.9}}, "clean_boundary's_specific_resistance_fOhm_m2": {"r²SCAN": 0.789, "PBEsol": 0.784, "LAK": 0.82, "PBEsol+SOC": 0.826}, "added_resistance_fOhm_m2": {"r²SCAN": 0.024, "PBEsol": 0.018, "LAK": 0.024, "PBEsol+SOC": -0.006}, "added_as_percent_of_the_clean": {"r²SCAN": 3, "PBEsol": 2, "LAK": 3, "PBEsol+SOC": -1}, "agreement": "The change is within our margin of 3% in some of the methods.", "in_r²SCAN": {"guest's_neighbours_within_1.25_times_its_shortest_bonds_A": {"Ir": [2.76, 2.76, 2.83, 2.83, 2.83, 2.83, 3.12, 3.12, 3.13, 3.13, 3.14, 3.15, 3.15, 3.16]}, "widening_over_the_clean_boundary_A": 0.04, "grains'_slide_from_the_start_A": 0.59, "largest_change_in_a_distance_under_3.5_A_from_the_start_A": 0.41, "guest's_Bader_charge_e": 0.27}, "notes_on_the_results": {"doubts": ["From its start at the searched site the grains slid by 0.6 Å, and neighbours' distances changed by up to 0.4 Å. So the boundary has changed its form, and the added resistance includes that.", "In r²SCAN and PBEsol and LAK and PBEsol+SOC this cell or the clean one lacks the second, refined self-consistent run, so their difference is less sure.", "In the transmission's longer slab r²SCAN leaves a force of 0.10 eV/Å on a relaxed atom."]}}], "the_boundary": {"about": "In r²SCAN, for the clean boundary in the periodic bicrystal. A bond joins atoms within 3.28 Å. An atom is disturbed if its neighbours lie, as a root mean square, over a tenth of the shortest bond from their places in either grain.", "lattice_constants_A": [3.845, 3.845, 3.845], "energy_J_m2": 1.66, "excess_volume_A3_per_A2": 0.41, "repeat's_area_A2": 23.4, "the_boundary's_plane_is": "a glide plane", "disturbed_atoms_per_nm2": 34.2, "net_bonds_missing_per_nm2": 25.7, "shortest_distances_A": {"bicrystal": {"Ir–Ir": 2.5}, "bulk": {"Ir–Ir": 2.72}}}, "structure_at_4.28_guests_per_nm2": {"guest's_place_among_the_atoms_between_counted_from_0": 14, "repeat_in_the_plane_A": [[3.845, 0.0, 0.0], [0.0, 6.0794, 0.0]], "lower_crystal": {"fills_the_heights_below_A": 3.844, "vectors_A": [[-3.845, 0.0, 0.0], [0.0, -6.0794, 0.0], [1.9225, -1.8238, 0.6079]], "atoms_A": [["Ir", 2.883, 2.42, 6.579]]}, "atoms_between_A": [["Ir", 2.883, 3.633, 4.155], ["Ir", 0.961, 1.815, 4.751], ["Ir", 2.883, 6.065, 5.368], ["Ir", 0.961, 4.246, 5.965], ["Ir", 2.883, 2.413, 6.587], ["Ir", 0.961, 0.607, 7.187], ["Ir", 2.883, 4.845, 7.782], ["Ir", 0.961, 3.029, 8.409], ["Ir", 2.883, 1.221, 9.035], ["Ir", 0.961, 5.464, 9.583], ["Ir", 2.883, 3.641, 10.232], ["Ir", 0.961, 1.774, 10.843], ["Ir", 2.883, 6.025, 11.413], ["Ir", 0.961, 4.232, 11.955], ["Ag", 2.883, 2.551, 13.179], ["Ir", 0.961, 0.568, 13.185], ["Ir", 0.961, 4.221, 14.413], ["Ir", 2.883, 6.02, 14.953], ["Ir", 0.961, 1.769, 15.528], ["Ir", 2.883, 3.635, 16.137], ["Ir", 0.961, 5.456, 16.781], ["Ir", 2.883, 1.213, 17.332], ["Ir", 0.961, 3.02, 17.961], ["Ir", 2.883, 4.837, 18.587], ["Ir", 0.961, 0.598, 19.176], ["Ir", 2.883, 2.405, 19.782], ["Ir", 0.961, 4.237, 20.403], ["Ir", 2.883, 6.053, 20.997], ["Ir", 0.961, 1.803, 21.615], ["Ir", 2.883, 3.624, 22.218], ["Ir", 0.961, 5.451, 22.832], ["Ir", 2.883, 1.193, 23.429]], "upper_crystal": {"fills_the_heights_above_A": 23.74, "vectors_A": [[3.845, 0.0, 0.0], [0.0, 6.0794, 0.0], [-1.9225, 1.8238, 0.6079]], "atoms_A": [["Ir", 2.883, 6.058, 21.004]]}}, "run_times": ["r²SCAN relaxation between two leads, in our DFT code (56 atoms): 14 s on one H200.", "r²SCAN relaxation of a bicrystal and its third vector, in our DFT code (176 atoms): 29 s on one H100.", "r²SCAN relaxation of a bicrystal and its third vector, in our DFT code (176 atoms): 140 s on 32 vCPUs (AMD EPYC 9755).", "r²SCAN relaxation between two leads, in our DFT code, 2 runs (56 to 224 atoms): 107 to 374 s each on 32 vCPUs (AMD EPYC).", "r²SCAN transmission in our DFT code, 2 runs (82 to 328 atoms): 93 to 421 s each on one H100.", "PBEsol transmission in our DFT code, 2 runs (82 to 328 atoms): 70 to 301 s each on one H100.", "LAK transmission in our DFT code, 2 runs (82 to 328 atoms): 86 to 472 s each on one H100.", "PBEsol+SOC transmission in our DFT code, 3 runs (82 to 328 atoms): 127 to 2,526 s each on one H100.", "r²SCAN transmission in our DFT code (82 atoms): 663 s on 32 vCPUs (AMD EPYC 9755).", "PBEsol transmission in our DFT code (82 atoms): 243 s on 32 vCPUs (AMD EPYC).", "LAK transmission in our DFT code (82 atoms): 2,037 s on 32 vCPUs (Intel Xeon).", "r²SCAN relaxation of a bicrystal and its third vector, in our DFT code, 2 runs (44 atoms): 36 to 102 s each on 16 vCPUs (AMD EPYC, Intel Xeon)."]}